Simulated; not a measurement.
{"formula": "Cu2Co3O8", "space_group": "P-1", "property": "relaxed structure and formation energy", "method": {"name": "r²SCAN+U (U = 2.3 eV on Co)", "program": "dft", "known_error": "On oxides and halides with a U in our tests, it missed measured formation enthalpies by 0.03 eV per atom and volumes by 1% on average. Its competing phases and elements may have used any of our builds. Put on one zero, their energies agreed within 0.13 meV per atom in nine of ten, but about one magnetic run in fifty ended in another state."}, "notes": ["A learned potential took the relaxation's first steps, and DFT finished it. No distortion of lower symmetry was looked for, except any that an order of spins or orbitals brings, so the crystal may be unstable against one.", "The hull is built from a list of measured and predicted phases of these elements, in the same method. Most of those were relaxed by a learned potential and then loosely by DFT, which in a few left the potential's cell as it was.", "The energies of the metals with a U, and of O₂, F₂ and Cl₂, each have a shift that is fitted to measured formation enthalpies.", "A label such as Co1 counts that element's sites, in the structure's order.", "The formation energy is relative to fcc Cu, Co's fitted energy and O₂'s fitted energy.", "r²SCAN binds monovalent Cu in oxides too weakly against divalent Cu and the metal, by about 0.1 eV for each Cu atom in our test against measurement. So it makes Cu₂O unstable against CuO and Cu, though the real one is stable.", "Its gap is called direct or indirect in the zone of the magnetic cell, which is twice as large as the crystal's primitive cell and folds its bands.", "r²SCAN+U can choose the wrong magnetic order, or give one to a crystal that really has none.", "With a U, an order of the d orbitals can distort a crystal far more than it really does."], "caution": "Some of these results are doubtful; see the notes after them.", "values": {"formation_energy_eV_per_atom": -0.896, "energy_above_hull_meV_per_atom": 79, "band_gap_eV": 0.25, "gap_is_direct": false, "least_direct_gap_eV": 0.28, "density_g_per_cm3": 6.12, "volume_Å3_per_atom": 9.02, "magnetic_order": "antiferromagnetic", "kind_of_order_is_decided_in_this_method": true, "net_moment_μB_per_formula_unit": 0.0, "dimensions_of_bonding": 3, "is_polar": false, "nearest_neighbours_Å": {"Co–O": 1.82, "Cu–O": 1.9}, "neighbours": {"Cu": "6 O at 1.90 to 2.13 Å [CuO₆ octahedron, uneven bonds, angles 75 to 103°]", "Co1 and Co2": "6 O at 1.82 to 1.91 Å [CoO₆ octahedron, angles 82 to 102°]", "O1": "2 Co at 1.82 and 1.84 Å and 1 Cu at 1.90 Å", "O2 and O4": "2 Co at 1.87 to 1.91 Å and 2 Cu at 1.93 to 2.13 Å", "O3": "3 Co (1 at 1.88 and 2 at 1.91 Å) and 1 Cu at 2.02 Å"}, "shortest_distances_of_other_pairs_Å": {"Cu–Co": 2.6, "Co–Co": 2.72, "Cu–Cu": 2.9}, "lowest_mixture_of_other_formulas": [{"formula": "Co3O4", "space_group": "Fd-3m", "share_of_atoms": 0.538, "formation_energy_eV_per_atom": -1.309, "structure_is_from": "the Materials Project"}, {"formula": "Cu3O4", "space_group": "P2_1/c", "share_of_atoms": 0.359, "formation_energy_eV_per_atom": -0.753, "structure_is_by_analogy": true}, {"formula": "O2", "share_of_atoms": 0.103}], "energy_above_that_mixture_meV_per_atom": 79}, "structure": {"cell": {"a": 4.845, "b": 5.209, "c": 5.525, "alpha": 107.58, "beta": 90.19, "gamma": 116.66}, "sites": [["Cu", "2i", 0.2174, 0.4428, 0.6276], ["Co", "1a", 0, 0, 0], ["Co", "2i", 0.4742, 0.9672, 0.2456], ["O", "2i", 0.0493, 0.761, 0.1655], ["O", "2i", 0.0827, 0.7744, 0.6937], ["O", "2i", 0.4468, 0.2247, 0.0743], ["O", "2i", 0.4827, 0.2512, 0.553]], "relaxed_in": "r²SCAN+U (U = 2.3 eV on Co)", "before_relaxation": {"source": "a calculated one from the Alexandria database", "space_group": "C2/m", "cell": {"a": 10.188, "b": 5.639, "c": 4.885, "beta": 111.48}, "sites": [["Cu", "4i", 0.3122, 0, 0.8545], ["Co", "2a", 0, 0, 0], ["Co", "4h", 0, 0.2567, 0.5], ["O", "4i", 0.1066, 0, 0.7476], ["O", "4i", 0.3899, 0, 0.2828], ["O", "8j", 0.1036, 0.2334, 0.2574]]}}, "notes_on_the_results": {"notes": ["One compound that might be among its lowest competing phases, Cu₅Co₁₉O₃₂ (structure by analogy, space group R3m, with 56 atoms in its primitive cell), went uncalculated, so the energy above the hull may be too low.", "The crystal's relaxation began in space group C2/m with 13 atoms in the primitive cell, and didn't keep that symmetry.", "Through its 6 O, Cu shares a face with 1 Co, edges with 2 Cu, and corners with 10 Co. Through its 6 O, Co1 shares edges with 4 Co, and corners with 8 Cu. Through its 6 O, Co2 shares a face with 1 Cu, edges with 4 Co, and corners with 6 Cu.", "No other structure of this formula was found to lie lower.", "Against the structure on which the magnetic orders were first compared, the lowest one's relaxation strains the crystal by up to 15.4% and shifts atoms by up to 0.52 Å.", "Occupations of the d shells' natural orbitals, out of 1 for each spin, with U = 2.3 eV on Co: Co1, majority 1.00, 0.99, 0.98, 0.39, 0.36 and minority 0.98, 0.97, 0.82, 0.39, 0.32; Co2, majority 0.99, 0.98, 0.97, 0.37, 0.35 and minority 0.99, 0.96, 0.89, 0.38, 0.36.", "The electrons with a U may settle in several states, and this is the lowest that a search found in this cell. The orbitals with a U have less symmetry than the starting structure, and the atoms were free to follow.", "The crystal has moments on Cu, which has no U, and in our tests on such compounds so narrow a gap in r²SCAN+U was typically a seventh of HSE06's."]}, "run_times": {"relaxation_and_ground_state": ["The learned potential PET-OMat, first guess at the structure, which DFT may not use (13 atoms): 8 s on 4 vCPUs (AMD EPYC).", "r²SCAN+U single point, 8 runs (13 atoms, 72 k-points, spin-polarised): 9 to 47 s each on 4 vCPUs, summing to 2.9 min.", "r²SCAN+U single point, 2 runs (13 atoms, spin-polarised): 37 s (750 k-points) and 46 s (960 k-points) on 16 vCPUs.", "r²SCAN+U search for the lowest filling of the orbitals, 4 runs (spin-polarised, light settings): from 21 s to 6.2 min (both of those: 26 atoms, 12 k-points) on 4 vCPUs, summing to 11 min.", "r²SCAN+U relaxation (13 atoms, 320 k-points, spin-polarised, 6 steps): 26 s on 16 vCPUs (AMD EPYC).", "r²SCAN+U relaxation (13 atoms, 147 k-points, spin-polarised, 6 steps): 1.7 min on 4 vCPUs (AMD EPYC).", "r²SCAN+U single point (13 atoms, 72 k-points, spin-polarised): 74 s on 4 vCPUs (Intel Xeon 6975P-C).", "r²SCAN+U single point, 7 runs (spin-polarised): from 23 s (13 atoms, 216 k-points, light settings) to 5.9 min (13 atoms, 240 k-points, light settings) on 16 vCPUs (AMD EPYC), summing to 14 min.", "r²SCAN+U single point, 8 runs (13 atoms): from 12 s (180 k-points, light settings) to 35 s (80 k-points, spin-polarised) on 4 vCPUs (AMD EPYC), summing to 3.3 min.", "r²SCAN+U single point, 95 runs (spin-polarised): from 7 s (13 atoms, 216 k-points, light settings) to 4.8 min (26 atoms, 480 k-points) on 16 vCPUs, summing to 46 min.", "r²SCAN+U relaxation, 16 runs (spin-polarised): from 23 s (13 atoms, 300 k-points, 7 steps) to 1.9 min (26 atoms, 168 k-points, 8 steps) on 16 vCPUs (AMD EPYC), summing to 13 min.", "r²SCAN+U relaxation, 3 runs (13 atoms, spin-polarised): from 1.9 min (320 k-points, 2 steps) to 6.7 min (300 k-points, 11 steps) on 16 vCPUs (AMD EPYC), summing to 12 min.", "r²SCAN+U single point with band energies, 2 runs (26 atoms, 168 k-points, spin-polarised): 37 s (bands at 15 k-points) and 74 s (bands at 245 k-points) on 16 vCPUs (AMD EPYC).", "Together these used 25 vCPU-hours."]}}